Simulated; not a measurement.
{"formula": "MgB2O(OH)6", "space_group": "P4_2/n", "property": "band gap under pressure", "method": {"name": "r²SCAN, from cells of slightly less and more volume with the shape and atoms relaxed, at 0 K", "program": "dft", "known_error": "In our tests of r²SCAN on nine mostly stiff crystals without moments, the gap's dE/d ln V was on average 1.0 eV from the measured one and its dE/dP 7 meV per GPa, though a soft crystal's error per GPa can be many times that."}, "notes": ["The remaining notes are on the crystal's structure and ground state.", "A measured crystal that otherwise matches it is reported with a distortion to a lower symmetry, which the calculated one lacks.", "The gap in r²SCAN is typically 20 to 30% too narrow, by our tests."], "structure": {"origin_choice": 2, "cell": {"a": 7.59, "c": 8.16}, "sites": [["Mg", "4c", 0, 0, 0], ["H", "8g", 0.0569, 0.1209, 0.295], ["H", "8g", 0.1131, 0.1521, 0.5607], ["H", "8g", 0.115, 0.7132, 0.098], ["B", "8g", 0.1302, 0.6372, 0.8568], ["O", "4e", 0.75, 0.25, 0.2325], ["O", "8g", 0.0125, 0.4093, 0.2587], ["O", "8g", 0.0149, 0.2315, 0.5822], ["O", "8g", 0.0444, 0.7311, 0.9982]], "relaxed_in": "r²SCAN", "starting_structure": "a measured one from the Crystallography Open Database"}, "values": {"gap_slope_with_pressure_meV_per_GPa": 100, "gap_slope_with_log_volume_eV": -5.65, "least_direct_gap_slope_with_log_volume_eV": -5.92, "hydrostatic_bulk_modulus_GPa": 56.3}, "ground_state": {"method": "r²SCAN", "program": "dft", "energy_above_hull_meV_per_atom": 0, "band_gap_eV": 6.34, "magnetic_order": "none"}, "notes_on_the_results": {"notes": ["With 2% less and more volume (steps of 0.02 in ln V), and the shape and atoms relaxed, the pressure changes by +1.19 and −1.07 GPa, which is a bulk modulus of 56.3 GPa. Each 1% of volume changes a by 0.35% and c by 0.29%.", "The r²SCAN gap changes by +115 meV when squeezed and by −111 meV when stretched, so dE/d ln V is −5.65 eV and dE/dP is 100.3 meV per GPa.", "The least direct gap changes by +121 meV when squeezed and by −116 meV when stretched, so its dE/d ln V is −5.92 eV and its dE/dP is 105.1 meV per GPa.", "The remaining notes are on the crystal's structure and ground state.", "The crystal's relaxation began in space group P4_2 with 64 atoms in the primitive cell, and ended within 0.03 Å of the higher symmetry of space group P4_2/n."]}, "run_times": {"this_property": ["r²SCAN relaxation in a fixed cell, 5 runs (64 atoms, 96 k-points): from 21 s (1 step) to 48 s (7 steps) on 16 vCPUs (AMD EPYC), summing to 2.7 min.", "r²SCAN single point with band energies, 3 runs (64 atoms, 3×3×3 k-mesh): from 11 s (bands at 22 k-points) to 13 s (bands at 23 k-points) on 16 vCPUs (AMD EPYC), summing to 36 s.", "Together these used 53 vCPU-minutes."]}}